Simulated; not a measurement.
{"formula": "Ge2Se3S", "space_group": "Cm", "property": "spin–orbit splittings at the band edges", "method": {"name": "r²SCAN with spin–orbit coupling", "program": "dft", "known_error": "In our tests on 11 semiconductors with no atom heavier than tellurium, r²SCAN's split-off energies were typically 5% under the measured ones (in Carrier and Wei, arXiv:cond-mat/0403409), while its gaps are usually too narrow, and its spin splittings have had only one test against measurement (Sakano et al., arXiv:1205.3005)."}, "notes": ["The bands, and so the gap, were made self-consistent with spin–orbit coupling, with no atom moved.", "Coordinates of k are in the reciprocal axes of the conventional cell.", "The remaining notes are on the crystal's structure and ground state.", "The gap in r²SCAN+rVV10 is typically 20 to 30% too narrow, by our tests."], "structure": {"cell": {"a": 10.996, "b": 6.062, "c": 6.195, "beta": 124.56}, "sites": [["Ge", "4b", 0, 0.2476, 0], ["Se", "2a", 0.1345, 0, 0.355], ["Se", "2a", 0.3658, 0, 0.081], ["Se", "2a", 0.6286, 0, 0.9065], ["S", "2a", 0.8752, 0, 0.6771]], "relaxed_in": "r²SCAN+rVV10", "starting_structure": "a calculated one from the Open Quantum Materials Database"}, "values": {"r²SCAN_gap_without_the_coupling_eV": 1.39, "r²SCAN_gap_with_the_coupling_eV": 1.39, "valence_top_at": "near k = (0.67, 0, −0.65)", "conduction_bottom_at": "zone-boundary point k = (1, 0, 0)", "valence_spin_splitting_meV": 17, "conduction_spin_splitting_meV": 0, "conduction_spin_splitting_coefficient_α_eV_Å": "under 0.05"}, "ground_state": {"method": "r²SCAN+rVV10", "program": "dft", "energy_above_hull_meV_per_atom": 43, "magnetic_order": "none"}, "notes_on_the_results": {"notes": ["Without the coupling, neither edge is a threefold level that lies clear of the other bands, so no split-off energy is given.", "Spins at the valence edge: the band's two branches lie 17 meV apart, with their spins along [0 1 0]. The edge is a valley away from the k-points at which time reversal makes them meet, so it has no Rashba coefficient. Of such points the band comes nearest to the edge at Γ, 29 meV lower, near which its branches part by 2αk, with α of 0.19 eV Å roughly along [1 0 1] and next to nothing across it.", "Spins at the conduction edge: the band's two branches lie within 1 meV of each other. Near the zone-boundary point k = (1, 0, 0) they have no splitting that is linear in k, or one with a coefficient under 0.05 eV Å."]}, "run_times": {"this_property": ["r²SCAN single point, 2 runs (6 atoms): 6 s (60 k-points) and 18 s (6×6×6 k-mesh) on 4 vCPUs (AMD EPYC).", "r²SCAN single point with band energies, 2 runs (6 atoms, 60 k-points): 9 s (bands at 15 k-points) and 23 s (bands at 117 k-points) on 4 vCPUs (AMD EPYC).", "r²SCAN+SOC single point with band energies (6 atoms, 60 k-points, with a search for the band edges): 95 s on 16 vCPUs (AMD EPYC).", "Together these used 29 vCPU-minutes."]}}